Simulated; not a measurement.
{"fragment": "HCO", "formula": "CHO", "covered_by": "cymene*, 1 in the cell, or 0.6 a nm²", "abbreviations": {"cymene": "p-cymene, C10H14"}, "face": "Ru(10-15)", "about": "Part of a network of reactions for the thermal atomic layer deposition of Ru on itself. The slab was cut from the crystal at rev-vdW-DF2's lattice (a = 2.711, c = 4.276 Å), and is 7.2 Å thick, with its lowest 50% of atoms held. It has narrow (0001) terraces, between steps of both close-packed sorts. In rev-vdW-DF2's tests of this slab with Cl, CO and an adatom, a finer k-mesh than the energies' moved an energy of adsorption by up to 0.01 eV (0.6%), a wider cell (where the site was the same) by 0.01 eV (0.6%), and more held layers by 0.13 eV (7.0%), where the percentages are of those energies' mean size.", "method": "Plane-wave PAW DFT in our DFT code. rev-vdW-DF2 made the structures and vibrations, from starts that learned potentials proposed, and r²SCAN+rVV10, optB88-vdW and RPBE are single points on those structures. optB88-vdW is close kin to rev-vdW-DF2, so their agreement shows little. RPBE has no dispersion, so it binds large fragments too weakly, to the slab and to each other. A star marks what is adsorbed. Energies are electronic, with no zero-point energy unless they say so. PET-MAD ran with D3 dispersion. The slab is Ru100, with its lowest 50 atoms held, in a cell of 1.69 nm² by 25 Å, with a dipole correction. Its k-mesh is 2×2 shifted for structures and 2×2 shifted for energies, which are extrapolated from a Gaussian smearing of 0.2 eV. Each energy had a search for lower electronic states. rev-vdW-DF2's also tested for a magnet, and the other methods have spin only where it found one. In a bond or a structure the slab's atoms are marked (s) and the layer's (l), and z is from the slab's highest atom under the layer alone. Atoms count as bonded within 1.22 times the sum of their covalent radii plus 0.1 Å, and hollows of different stacking aren't told apart. Wavenumbers are with the slab held still, so by the reduced mass the stretch of a bond to one of its atoms is too low, by up to about half where that atom is much the lighter. The layer is held still too, so the stretch of a heavy atom's bond to one of its light atoms can be several times too low. The layer's copies are spectators, and whatever the equation names is added to them. Every structure has that same count, which stay whole on the slab but are arranged anew, and its energy is taken against the layer alone, as its own search arranged it, which needn't be the lowest way. What is added can squeeze the spectators into the rest of a small cell, which can cost more than on a wide face at this coverage. Only a metal atom that is added, bare or in a complex, may bond to spectators, and not if one of its ligands is their like. Any other bond to one counts as another species, and so as another step. Whether such a layer would form, or last at a process's temperature, isn't tested here.", "the_layer_alone_in_rev-vdW-DF2": {"copies_by_their_bonds": {"C to 1 Ru (×5); H to 1 Ru": 1}}, "known_errors": ["Against 9 binding energies of H, O and small molecules on Ru, Rh and Ir, derived from measurements, the mean absolute error was 0.33 eV (29% of the mean size) in rev-vdW-DF2, 0.49 (43%) in r²SCAN+rVV10, 0.33 (29%) in optB88-vdW and 0.29 (25%) in RPBE. In rev-vdW-DF2, all of them were too strong. RPBE's error is mostly that of NH₃ and two alkanes, which it binds too weakly or not at all. In rev-vdW-DF2, 7 differences between them of over 0.2 eV (0.61 on average) were 25% off, and 100% had the right sign. So rev-vdW-DF2 missed our pass mark (0.2 eV and 25%, with differences under 50% off and 85% right in sign). Trends between faces are barely tested. No measured case had a halogen, a precursor or a large ligand, or was on Mo or a compound.", "That check is of clean faces. Among spectators only two values were checked, water's binding among O on Ru and CO's barrier to burning among O on Rh (with 0.44 of a layer, against the measured 0.5), and the mean absolute error was 0.18 eV (20% of the mean size) in rev-vdW-DF2, 0.33 (37%) in r²SCAN+rVV10, 0.18 (21%) in optB88-vdW and 0.27 (30%) in RPBE. These are too few for a pass.", "A lower arrangement may exist. A fragment that is no step's reactant has seldom had such a start.", "Of 161 random states and tops on covered faces, a search twice as long from another seed found one lower by over 0.1 eV for 29 (18%), by 1.12 eV at most, and only a higher one for 25. It found one for 1 of the 2 that had none.", "In 14 random cases with no spin in the narrower cells, VASP's r²SCAN+rVV10 gave the saddles' heights over their two ends within 0.008 eV of this program's on average (1.0% of their mean size), and 0.04 eV at worst."], "search": "The learned potential PET-MAD relaxed 56 starts, and then 32 changes to the lowest. Some were set aside, as it broke up (3 starts). Another learned potential relaxed the lowest again. DFT relaxed 4 of the proposed structures.", "reaction": "CH4(g) + H2O(g) → HCO* + 2.5 H2(g)", "its_energy_eV": {"covered": {"rev-vdW-DF2": 0.63, "r²SCAN+rVV10": 0.65, "optB88-vdW": 0.68, "RPBE": 1.49, "range": "0.86 eV, 100% of their mean size (0.05 eV without RPBE)", "signs": "agree"}, "clean": {"rev-vdW-DF2": 0.64, "r²SCAN+rVV10": 0.65, "optB88-vdW": 0.71, "RPBE": 1.53}}, "rise_from_the_clean_face_eV": {"rev-vdW-DF2": -0.01, "r²SCAN+rVV10": 0.0, "optB88-vdW": -0.04, "RPBE": -0.04, "range": "0.04 eV, of values near zero (0.04 eV without RPBE)", "signs": "too near zero to tell"}, "in_rev-vdW-DF2": {"bonded": "C to 3 Ru; H to 1 Ru; O to 2 Ru", "bonded_on_the_clean_face": "C to 3 Ru; H to 1 Ru; O to 2 Ru", "bonds_to_the_slab_Å": {"C1–Ru(s)": [2.08, 2.08, 2.24], "H2–Ru(s)": [1.88], "O3–Ru(s)": [2.17, 2.17]}, "own_bonds_Å": {"C1–H2": 1.21, "C1–O3": 1.37}, "bader_charge_e": -0.85, "bader_charges_e": {"C1": 0.15, "H2": -0.01, "O3": -1.0}, "work_function_eV": {"the_layer_alone": 4.07, "with_it": 4.09}, "wavenumbers_cm-1": "253 264 348 362 497 580 946 1385 1942", "to_the_nearest_spectators_Å": ["O3–H(l) 2.85"], "structure_Å": "C1 0.00 0.00 0.07; H2 -0.85 -0.46 0.79; O3 0.94 0.51 0.93; Ru(s) 0.80 -1.16 -1.47; Ru(s) -0.53 1.30 -1.47; Ru(s) -1.85 -1.00 -0.71; Ru(s) 2.78 -0.02 -0.11; Ru(s) 1.52 2.33 -0.11; H(l) 1.30 2.86 2.49"}, "notes": ["Some of the clean face's values are from a cell of another width."], "run_times": ["a search for a fragment's layers with the learned potential PET-MAD (220 atoms): 4,286 s on 16 vCPUs (AMD EPYC).", "anneals by molecular dynamics, and relaxations with a learned potential, and not DFT (124 atoms): 98 s on one shared H100.", "relaxations with a learned potential, and not DFT, 2 runs (124 to 127 atoms): 2 to 3 s each on one shared H100.", "rev-vdW-DF2 relaxation of a slab in our DFT code, 10 runs (124 to 127 atoms): 366 to 2,095 s each on 16 vCPUs (AMD EPYC, Intel Xeon).", "rev-vdW-DF2 single point on a slab in our DFT code, with a search for lower electronic states, 3 runs (124 to 127 atoms): 75 to 1,983 s each on 16 vCPUs (AMD EPYC, Intel Xeon).", "a search for a fragment's poses with the learned potential PET-MAD (103 atoms): 202 s on 16 vCPUs (AMD EPYC).", "a search for a fragment's poses among spectators with the learned potential PET-MAD (127 atoms): 390 s on 16 vCPUs (AMD EPYC).", "r²SCAN+rVV10 single point on a slab in our DFT code, with a search for lower electronic states, 2 runs (124 to 127 atoms): 368 to 656 s each on 16 vCPUs (AMD EPYC, Intel Xeon).", "optB88-vdW single point on a slab in our DFT code, with a search for lower electronic states, 2 runs (124 to 127 atoms): 65 to 182 s each on 16 vCPUs (AMD EPYC, Intel Xeon).", "RPBE single point on a slab in our DFT code, with a search for lower electronic states, 2 runs (124 to 127 atoms): 66 to 129 s each on 16 vCPUs (AMD EPYC, Intel Xeon).", "rev-vdW-DF2 force constants of an adsorbate by finite differences in our DFT code (127 atoms): 777 s on 16 vCPUs (Intel Xeon)."]}